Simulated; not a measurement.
{"formula": "SrCuSF", "space_group": "P4/nmm", "property": "surface energy and band edges", "of": {"face": "(1 0 1)", "termination": "Sr, with CuF at 0.61 Å beneath it as cut"}, "method": {"name": "r²SCAN on a slab, with HSE06 for the band edges that are marked so", "program": "dft", "known_error": "In our tests on ten faces, ionisation energies were on average 0.4 eV off in HSE06 and 0.8 in r²SCAN, and up to 1.1 and 1.7 too low (MgO), and seven faces' affinities 0.3 and 0.4 eV off on average, and up to 0.9 and 1.2; the surface energy is untested."}, "notes": ["The band edges are the crystal's own, and leave out the face's states in the gap.", "The cut breaks 10.7 Sr–S (3.15 Å), 5.3 Cu–Cu (2.78 Å), 5.3 Cu–S (2.41 Å) and 5.3 Sr–F (2.45 Å) bonds per nm², for the two new faces together.", "The Cu–Cu pairs were taken for bonds by their distances alone. Here those atoms are at most weakly bonded to each other, so those pairs are better read as contacts.", "The slab is bare and stoichiometric. A learned potential (PET-OMat) chose its cut and starting positions, from which r²SCAN relaxed it, with its middle held. A reconstruction may have been missed.", "The remaining notes are on the crystal's structure and ground state.", "r²SCAN puts Cu's and Ag's filled d levels too high, so such a compound's gap is typically 0.6 to 1.1 eV too narrow, and can close."], "caution": "Some of these results are doubtful; see the notes after them.", "structure": {"origin_choice": 2, "cell": {"a": 3.935, "c": 8.664}, "sites": [["Sr", "2c", 0.25, 0.25, 0.3308], ["Cu", "2a", 0.75, 0.25, 0], ["S", "2c", 0.25, 0.25, 0.8396], ["F", "2b", 0.75, 0.25, 0.5]], "relaxed_in": "r²SCAN", "starting_structure": "a calculated one from the Materials Project", "slab": {"atoms": 40, "thickness_A": 17.9, "surface_cell": {"a": 3.94, "b": 9.52, "gamma": 90.0}}}, "values": {"surface_energy_J_per_m2": 0.73, "ionisation_energy_eV": 2.42, "electron_affinity_eV": 0.38, "ionisation_energy_hse06_eV": 3.01, "electron_affinity_hse06_eV": 0.14, "gap_at_face_eV": 1.48, "empty_surface_states_below_conduction_bottom_eV": 0.56, "tensile_surface_stress_averaged_over_directions_N_per_m": 0.1, "outer_atoms_move_out_from_slab_middle_A": {"Sr": -0.12}}, "ground_state": {"method": "r²SCAN", "program": "dft", "energy_above_hull_meV_per_atom": 0, "magnetic_order": "none"}, "notes_on_the_results": {"notes": ["The lowest of the face's empty states lies only 0.94 eV under the vacuum level, and so may reach well outside the face.", "Another cut of this face gives 0.66 J/m²."]}, "run_times": {"this_property": ["The learned potential PET-OMat, first guess at the structure, which DFT may not use (8 atoms): 7 s on 4 vCPUs (AMD EPYC).", "The learned potential PET-OMat, screening and relaxations of candidate slabs, 3 runs (at most 128 atoms): from 25 s (1 face) to 3.5 min (12 faces) on 16 vCPUs (AMD EPYC), summing to 4.5 min.", "r²SCAN relaxation in a fixed cell, 8 runs (10 k-points, cell with vacuum): from 12 s (24 atoms, 5 steps) to 45 s (40 atoms, 6 steps) on 16 vCPUs (AMD EPYC), summing to 3.6 min.", "r²SCAN single point, 11 runs: from 10 s (8 atoms, 126 k-points) to 72 s (32 atoms, 12 k-points, cell with vacuum) on 4 vCPUs (AMD EPYC), summing to 6.3 min.", "r²SCAN single point, 4 runs (cell with vacuum): from 16 s (40 atoms, 18 k-points) to 29 s (48 atoms, 12 k-points) on 16 vCPUs (AMD EPYC), summing to 86 s.", "r²SCAN single point with band energies, 4 runs (cell with vacuum): from 30 s (40 atoms, 18 k-points, bands at 21 k-points) to 85 s (48 atoms, 12 k-points, bands at 21 k-points) on 16 vCPUs (AMD EPYC), summing to 3.3 min.", "r²SCAN single point with band energies (8 atoms, 64 k-points, bands at 1 k-point): 8 s on 4 vCPUs (AMD EPYC).", "HSE06 single point (8 atoms, 64 k-points): 12 s on 16 vCPUs (AMD EPYC).", "HSE06 single point, 4 runs (8 k-points, cell with vacuum): from 3.9 min (24 atoms) to 16 min (32 atoms) on 16 vCPUs, summing to 30 min.", "Together these used 12 vCPU-hours.", "These runs were for 4 cuts of its faces together."]}}